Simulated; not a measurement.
{"formula": "U2Mn3Si5", "space_group": "P4/mnc", "property": "relaxed structure and formation energy", "method": {"name": "r²SCAN", "program": "dft", "known_error": "On compounds of Pa to Cm in our tests, with or without rVV10, it missed over 50 measured formation enthalpies by 0.07 to 0.08 eV per atom and 147 volumes by 2.2% on average. Its competing phases and elements may have used any of our builds. Put on one zero, their energies agreed within 0.13 meV per atom in nine of ten, but about one magnetic run in fifty ended in another state."}, "notes": ["A learned potential took the relaxation's first steps, and DFT finished it. No distortion of lower symmetry was looked for, except any that an order of spins or orbitals brings, so the crystal may be unstable against one.", "The values with spin–orbit coupling rest on a further run, with no atom moved and the spins started along c. All the others leave it out. With Pa to Cm we haven't tested the coupling's effect on the formation energy against measurement, and it can differ much between functionals and between programs.", "The hull is built from a list of measured and predicted phases of these elements, in the same method. Most of those were relaxed by a learned potential and then loosely by DFT, which in a few left the potential's cell as it was.", "In our tests the cohesive energies of 22 transition metals missed by 0.4 eV per atom on average, and a compound carries its elements' errors in proportion.", "In our tests the cohesive energies of Th to Cm missed by up to 1 eV per atom.", "The states at the Fermi level are averaged over about 0.1 eV.", "A label such as Mn1 counts that element's sites, in the structure's order.", "A partly filled 5f shell has several states in r²SCAN, and a calculation can end in one that is up to 0.1 eV per atom above the lowest, with another gap and another ranking of the magnetic orders. In our tests, r²SCAN's volumes for metals with moments on uranium ran from 4% too small to 7% too large.", "The moments on uranium are the spins alone, without the orbital moment, which opposes the spin and is usually as large or larger. The real moments on uranium, and their order, may be quite different, and in many such metals they vanish.", "Uranium has no stable isotope, so this crystal is radioactive.", "DFT can miss strong correlation in the 5f bands of uranium, so the real states at the Fermi level may be quite different.", "r²SCAN can give a metal moments that are too large, or that the real one lacks, and can choose the wrong order."], "caution": "Some of these results are doubtful; see the notes after them.", "values": {"formation_energy_eV_per_atom": -0.437, "energy_above_hull_meV_per_atom": 0, "cohesive_energy_eV_per_atom": 4.83, "band_gap_eV": 0.0, "states_at_fermi_level_per_eV_per_atom": 0.74, "unenhanced_sommerfeld_coefficient_mJ_per_K2_per_mol_of_atoms": 1.75, "density_g_per_cm3": 8.4, "volume_Å3_per_atom": 15.44, "magnetic_order": "antiferromagnetic", "kind_of_order_is_decided_in_this_method": false, "net_moment_μB_per_formula_unit": 0.0, "formation_energy_with_spin_orbit_eV_per_atom": -0.449, "band_gap_with_spin_orbit_eV": 0.0, "states_at_fermi_level_with_spin_orbit_per_eV_per_atom": 0.82, "dimensions_of_bonding": 3, "is_polar": false, "nearest_neighbours_Å": {"Mn–Si": 2.4, "U–Si": 2.88}, "neighbours": {"U": "9 Si at 2.88 to 3.11 Å, 7 Mn at 3.04 to 3.56 Å and 2 U at 3.72 Å", "Mn1": "6 Si (4 at 2.40 and 2 at 2.68 Å), 2 Mn at 2.70 Å and 4 U at 3.22 Å", "Mn2": "6 Si at 2.41 to 2.44 Å, 2 Mn at 2.87 Å and 2 U at 3.04 Å", "Si1": "4 Mn at 2.44 Å, 2 Si at 2.69 and 2.71 Å and 4 U at 2.95 Å", "Si2": "3 Mn (2 at 2.42 and 1 at 2.68 Å), 4 Si (2 at 2.50 and 2 at 2.70 Å) and 4 U (2 at 3.09 and 2 at 3.11 Å)", "Si3": "4 Mn (2 at 2.40, 1 at 2.41 and 1 at 2.43 Å), 2 Si at 2.50 Å and 3 U at 2.88 Å"}, "lowest_mixture_of_other_formulas": [{"formula": "UMn2Si2", "space_group": "I4/mmm", "share_of_atoms": 0.5, "formation_energy_eV_per_atom": -0.475, "structure_is_from": "the Materials Project"}, {"formula": "USi2", "space_group": "P6/mmm", "share_of_atoms": 0.3, "formation_energy_eV_per_atom": -0.427, "structure_is_from": "the Materials Project"}, {"formula": "MnSi", "space_group": "P2_13", "share_of_atoms": 0.2, "formation_energy_eV_per_atom": -0.332, "structure_is_from": "the Materials Project"}], "energy_above_that_mixture_meV_per_atom": -5}, "measured": ["Measured: density 8.45 g/cm³ (tetragonal, directly measured, not X-ray)."], "structure": {"cell": {"a": 10.697, "c": 5.397}, "sites": [["U", "8h", 0.0701, 0.2357, 0], ["Mn", "4d", 0, 0.5, 0.25], ["Mn", "8h", 0.3581, 0.6263, 0], ["Si", "4e", 0, 0, 0.2494], ["Si", "8g", 0.1771, 0.6771, 0.25], ["Si", "8h", 0.1841, 0.4801, 0]], "relaxed_in": "r²SCAN", "before_relaxation": {"source": "a calculated one from the Materials Project", "space_group": "P4/mnc", "cell": {"a": 10.579, "c": 5.391}, "sites": [["U", "8h", 0.0718, 0.2349, 0], ["Mn", "4d", 0, 0.5, 0.25], ["Mn", "8h", 0.3592, 0.6233, 0], ["Si", "4e", 0, 0, 0.2614], ["Si", "8g", 0.1764, 0.6764, 0.25], ["Si", "8h", 0.1852, 0.4795, 0]]}}, "notes_on_the_results": {"notes": ["The formation energy is relative to α-U, antiferromagnetic δ-Mn (lower in r²SCAN than its usual form) and diamond Si.", "Another structure of this formula, one built by analogy with a form of U₂Fe₃Si₅, in space group Ibam, lies 13 meV per atom above the crystal.", "The relaxed crystal is itself among the listed phases, one from the Materials Project, and the Materials Project or the COD lists a sample in its space group.", "The magnetic order is undecided, since the lowest states are too close to rank with confidence."]}, "run_times": {"relaxation_and_ground_state": ["The learned potential PET-OMat, first guess at the structure, which DFT may not use (40 atoms): 13 s on 4 vCPUs (AMD EPYC).", "r²SCAN single point, 5 runs (40 atoms, spin-polarised): from 2.0 min to 18 min (both of those: 72 k-points, light settings) on 16 vCPUs, summing to 38 min.", "r²SCAN single point (40 atoms, 72 k-points, spin-polarised, light settings): 20 min on 32 vCPUs (AMD EPYC).", "r²SCAN relaxation, 6 runs (40 atoms, 72 k-points, spin-polarised): from 11 min to 39 min (both of those: 12 steps) on 16 vCPUs, summing to 1.9 h.", "r²SCAN single point, 86 runs: from 14 s (40 atoms, 72 k-points, light settings) to 9.2 min (40 atoms, 72 k-points, spin-polarised, light settings) on 16 vCPUs, summing to 2.0 h.", "r²SCAN single point (40 atoms, 72 k-points, spin-polarised, light settings): 2.4 min on 32 vCPUs (Intel Xeon).", "r²SCAN single point, with its SCF unconverged (40 atoms, 72 k-points, spin-polarised, light settings): 18 min on 16 vCPUs (Intel Xeon).", "r²SCAN single point with band energies (40 atoms, 160 k-points, bands at 98 k-points, spin-polarised): 2.0 min on 16 vCPUs (AMD EPYC).", "r²SCAN single point with density of states (40 atoms, 32 k-points, 256-point k-mesh for the density of states, spin-polarised): 63 s on 16 vCPUs (AMD EPYC).", "r²SCAN+SOC single point with density of states (40 atoms, 32 k-points, 256-point k-mesh for the density of states): 2.3 min on 16 vCPUs (AMD EPYC).", "Together these used 91 vCPU-hours."]}}